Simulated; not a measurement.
{"material": "W(110) on ZrN(001) (rock salt structure)", "family": "metal films on conducting carbides and nitrides", "design": {"metal": "W(110)", "substrate": "ZrN(001)"}, "interface": "W(110) on ZrN(001) (rock salt structure)", "metal_structure": "bcc", "model": "A clean film on a clean face, at 0 K. It is strained to a common cell with at least six of its atoms to a layer, and never to a smaller one or a multiple of that, even where the two lattices match, so it usually meets the face at many different sites. The work of adhesion is the work to part them, or twice the metal's surface energy if that is less. The contact angle follows from it by the Young–Dupré equation.", "method": "r²SCAN+rVV10 with PAW at 450 eV, in the DFT code. The learned potential PET-MAD searched for the face's reconstruction and the film's placing, and DFT relaxed the lowest that it found, with the ceramic's lower half held and the film's outer layers rigid. There is no dipole correction. Each material's crystal and surface energy, and an insulator's band edges, were calculated once beforehand, and aren't among this design's timed runs.", "check_against_measurements": {"summary": "The work of adhesion was compared with published wetting, mostly read at second hand (Samsonov 1980, Xiao 1996, Nicholas 1998, Frage 2002, and others). Nearly all is of liquid drops, whose works were divided by 0.78, the median ratio of the liquids' measured tensions to the calculated surface energies. Only six pairs on these crystals were scored, too few for a verdict. Changes between Ag, Cu, Co and Ni on TiN were 0.89 J/m² off, against 1.68 for predicting none. The one change of substrate was 2.7 J/m² off, against a single doubtful angle for Co on ZrN, so the least change is supported only for a change of metal. On TiN and TiC, Ag, Cu, Co and Sn came out 0.5 to 1.2 J/m² too high. Pairs that reacted in the laboratory or were disputed were left out, though some are allowed here, such as Co on TiC. The angle was not scored, and the height is unchecked. Those six are all on the rock salt structure. Two that were found later, Cu on Mo₂C and Ag on Ti₂SnC, were missed by 0.1 and 0.2 J/m². The second was calculated to wet fully, so its value is just twice silver's surface energy. The other structures are unchecked, as are films of Sb, Bi and compounds.", "properties": {"work of adhesion": {"bar": "missed, with an error in a change of 1.30 J/m² where at most 0.45 was allowed, on 4 independent changes where 8 were needed", "least_change_taken_as_resolved": "1.5 J/m²"}}}, "work_of_adhesion_J_per_m2": 3.39, "work_to_part_J_per_m2": 3.39, "work_to_part_before_sides_relax_J_per_m2": 4.68, "work_to_part_by_PET_MAD_J_per_m2": 2.46, "contact_angle_degrees": 98, "metal_surface_energy_J_per_m2": 3.91, "ceramic_surface_energy_mean_of_both_faces_J_per_m2": 1.92, "first_layer_above_highest_ceramic_atom_angstrom": 2.36, "first_layer_to_nearest_ceramic_atom": {"W–Zr": {"least_angstrom": 2.67, "mean_angstrom": 2.86}, "W–N": {"least_angstrom": 2.32, "mean_angstrom": 2.98}}, "area_angstrom2": 41.9, "film_principal_strains": [0.0238, -0.0347], "angle_as_laid_between_film_shortest_in_plane_bond_and_face_shortest_repeat_degrees": 11.3, "k_mesh": [6, 3, 1], "structure_relaxed_by_PET_MAD": {"cell_angstrom": [[3.237, 3.237, 0.0], [-6.473, 6.473, 0.0], [0.0, 0.0, 27.349]], "elements": ["Zr", "Zr", "Zr", "Zr", "N", "N", "N", "N", "Zr", "Zr", "Zr", "Zr", "N", "N", "N", "N", "Zr", "Zr", "Zr", "Zr", "N", "N", "N", "N", "Zr", "Zr", "Zr", "Zr", "N", "N", "N", "N", "W", "W", "W", "W", "W", "W", "W", "W", "W", "W", "W", "W", "W", "W", "W", "W", "W", "W", "W", "W", "W", "W", "W", "W"], "positions_angstrom": [[-1.618, 4.854, 5.649], [-1.618, 8.091, 5.649], [1.618, 1.618, 5.649], [1.618, 4.854, 5.649], [-3.236, 6.472, 5.5], [-3.236, 9.709, 5.5], [0.0, 3.236, 5.5], [0.0, 6.472, 5.5], [-3.236, 3.236, 7.828], [-3.236, 6.473, 7.828], [0.0, 0.0, 7.828], [-0.0, 3.236, 7.828], [-1.618, 4.855, 7.828], [-4.855, 4.855, 7.828], [1.618, 1.618, 7.828], [-1.618, 1.618, 7.828], [-1.613, 4.853, 10.135], [-4.842, 4.845, 10.106], [1.615, 1.624, 10.102], [-1.626, 1.629, 10.117], [-3.233, 6.475, 10.188], [0.003, 0.002, 10.184], [0.003, 3.238, 10.196], [-3.23, 3.235, 10.198], [-0.011, 6.487, 12.719], [-3.251, 6.493, 12.518], [3.259, 3.221, 12.486], [0.008, 3.236, 12.531], [-1.615, 4.856, 12.282], [-4.848, 4.854, 12.32], [-4.853, 8.098, 12.457], [-1.596, 1.603, 12.488], [-1.286, 1.3, 14.785], [-0.689, 3.943, 15.21], [-3.326, 3.343, 15.436], [-2.718, 5.97, 15.264], [-5.399, 5.414, 15.029], [1.569, 1.678, 14.728], [-0.086, 0.1, 17.17], [0.476, 2.774, 17.238], [-2.198, 2.213, 17.42], [-1.695, 4.947, 17.47], [-4.44, 4.455, 17.443], [-3.889, 7.139, 17.306], [-1.165, 1.176, 19.613], [-0.626, 3.873, 19.613], [-3.323, 3.334, 19.613], [-2.784, 6.031, 19.613], [-5.481, 5.492, 19.613], [1.532, 1.716, 19.613], [-0.086, 0.097, 21.849], [0.453, 2.794, 21.849], [-2.244, 2.255, 21.849], [-1.705, 4.952, 21.849], [-4.402, 4.413, 21.849], [-3.862, 7.11, 21.849]]}, "structure_relaxed_by_DFT": {"cell_angstrom": [[3.237, 3.237, 0.0], [-6.473, 6.473, 0.0], [0.0, 0.0, 27.349]], "elements": ["Zr", "Zr", "Zr", "Zr", "N", "N", "N", "N", "Zr", "Zr", "Zr", "Zr", "N", "N", "N", "N", "Zr", "Zr", "Zr", "Zr", "N", "N", "N", "N", "Zr", "Zr", "Zr", "Zr", "N", "N", "N", "N", "W", "W", "W", "W", "W", "W", "W", "W", "W", "W", "W", "W", "W", "W", "W", "W", "W", "W", "W", "W", "W", "W", "W", "W"], "positions_angstrom": [[-1.618, 4.854, 5.649], [-1.618, 8.091, 5.649], [1.618, 1.618, 5.649], [1.618, 4.854, 5.649], [-3.236, 6.472, 5.5], [-3.236, 9.709, 5.5], [0.0, 3.236, 5.5], [0.0, 6.472, 5.5], [-3.236, 3.236, 7.828], [-3.236, 6.473, 7.828], [0.0, 0.0, 7.828], [0.0, 3.236, 7.828], [-1.618, 4.855, 7.828], [-4.855, 4.855, 7.828], [1.618, 1.618, 7.828], [-1.618, 1.618, 7.828], [-1.616, 4.854, 10.144], [-4.842, 4.844, 10.121], [1.621, 1.617, 10.124], [-1.625, 1.626, 10.131], [-3.234, 6.471, 10.175], [0.001, 0.0, 10.173], [0.003, 3.234, 10.182], [-3.234, 3.235, 10.172], [0.001, 6.473, 12.675], [-3.26, 6.499, 12.54], [3.244, 3.232, 12.498], [0.017, 3.222, 12.523], [-1.605, 4.843, 12.248], [-4.864, 4.866, 12.29], [-4.858, 8.097, 12.411], [-1.598, 1.6, 12.403], [-1.263, 1.266, 14.812], [-0.696, 3.937, 15.152], [-3.347, 3.351, 15.341], [-2.749, 5.99, 15.214], [-5.422, 5.426, 14.982], [1.546, 1.694, 14.725], [-0.105, 0.109, 17.139], [0.451, 2.789, 17.197], [-2.229, 2.233, 17.333], [-1.716, 4.957, 17.383], [-4.444, 4.448, 17.357], [-3.896, 7.137, 17.254], [-1.181, 1.185, 19.536], [-0.642, 3.882, 19.536], [-3.339, 3.343, 19.536], [-2.799, 6.04, 19.536], [-5.496, 5.501, 19.536], [1.516, 1.725, 19.536], [-0.102, 0.106, 21.772], [0.437, 2.804, 21.772], [-2.26, 2.264, 21.772], [-1.72, 4.961, 21.772], [-4.418, 4.422, 21.772], [-3.878, 7.119, 21.772]]}, "notes_on_the_results": {"warnings": ["The ceramic's highest atom, from which the height is taken, is one Zr that stands 0.22 Å higher than the top of the bare face. It needn't have risen alone."]}, "run_times": ["search of a film's placings with PET-MAD (56 atoms): 38 s on 16 vCPUs (AMD EPYC).", "r²SCAN+rVV10 relaxation of a slab, 5 runs (24 to 56 atoms): 29 to 168 s each on 16 vCPUs (AMD EPYC)."]}